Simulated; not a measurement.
{"formula": "Eu2VF8", "space_group": "P-1", "property": "band gap", "method": {"name": "HSE06, without phonons or spin–orbit coupling", "program": "dft", "known_error": "In our tests on 44 magnetic insulators of 3d metals, HSE06 missed the measured gap, mostly an edge of absorption, by 0.7 eV on average, and was usually too wide."}, "notes": ["The least direct gap is taken within one spin.", "HSE06's band edges were sought on its k-mesh, at points where the ground state's bands lie at or near their edges, and where its own levels pointed to a narrower gap. So a place that symmetry doesn't fix is usually taken from those bands, and is only rough.", "HSE06 can hold up moments and open a false gap in a compound that is really a metal, as many with one d electron or a mixed valence are.", "HSE06 with spin–orbit coupling isn't set up here for magnets.", "Spin–orbit coupling, which is left out, splits a partly filled f shell, and may change this gap markedly.", "Coordinates of k are in the reciprocal axes of the conventional cell.", "The remaining notes are on the crystal's structure and ground state.", "The crystal's structure is within 0.1 Å of space group C2/m.", "r²SCAN can make the volume of a compound of divalent Eu 5% too small. It also binds trivalent Eu too weakly, by about 0.6 eV for each Eu atom beyond its usual error, in our test against measurement.", "r²SCAN+U can choose the wrong magnetic order, or give one to a crystal that really has none.", "With a U, an order of the d orbitals can distort a crystal far more than it really does."], "caution": "The crystal's structure or ground state is in some doubt; see the notes after the results.", "structure": {"cell": {"a": 4.643, "b": 6.088, "c": 6.176, "alpha": 73.84, "beta": 74.59, "gamma": 74.21}, "sites": [["Eu", "2i", 0.3673, 0.328, 0.3321], ["V", "1a", 0, 0, 0], ["F", "2i", 0.1935, 0.5849, 0.5895], ["F", "2i", 0.2371, 0.1227, 0.1203], ["F", "2i", 0.2606, 0.6861, 0.0491], ["F", "2i", 0.2619, 0.0478, 0.6802]], "relaxed_in": "r²SCAN+U (U = 1 eV on V)", "starting_structure": "a guess, made by putting other elements into another crystal's structure, and relaxing or resizing it with learned potentials"}, "values": {"band_gap_eV": 0.26, "gap_type": "indirect, but nearly direct", "valence_top_at": "zone-boundary point k = (0.5, 0.5, 0)", "conduction_bottom_at": "zone-boundary point k = (0, 0, 0.5)", "least_direct_gap_eV": 0.27, "least_direct_gap_at": "near k = (0.36, 0.32, 0.31)", "band_gap_with_spin_orbit_eV": null, "sizes_of_the_largest_moments_within_atomic_spheres_μB": {"Eu": 6.32, "V": 1.51}}, "ground_state": {"method": "r²SCAN+U", "program": "dft", "energy_above_hull_meV_per_atom": 0, "band_gap_eV": 0.0, "magnetic_order": "ferromagnetic", "kind_of_order_is_decided_in_this_method": false}, "notes_on_the_results": {"notes": ["Both edges belong to the majority spin.", "The remaining notes are on the crystal's structure and ground state.", "The crystal's relaxation began in space group C2/m with 11 atoms in the primitive cell, and didn't keep that symmetry.", "Its Eu has a moment of about 6 μB, which marks it as trivalent, or nearly so. The real trivalent ion has no moment in its ground state, since its orbital moment, which is left out here, cancels its spin. r²SCAN+U also puts its one empty majority-spin 4f level at or just above the Fermi level, which closes any real gap or makes it far too narrow.", "The magnetic order is undecided, since the lowest states are too close to rank with confidence.", "The ground state's Fermi level lies less than 0.1 eV above a gap of about 0.4 eV, with 1 electron between them for every 11 atoms, and less than 0.1 eV below a gap of about 0.7 eV, with 1 hole between them for every 11 atoms. r²SCAN puts europium's filled 4f states too high, which often closes a gap, and then makes its magnetic order unreliable. In that functional the crystal's electrons nearly fill whole bands, so the real one may well be a semiconductor."]}, "run_times": {"this_property": ["HSE06 single point with band energies, 3 runs (11 atoms, 96 k-points, spin-polarised): from 13 min to 25 min (both of those: bands at 3 k-points) on 16 vCPUs, summing to 59 min.", "PBEsol+U single point, 2 runs (11 atoms, 18 k-points, spin-polarised): 14 to 16 s each on 4 vCPUs.", "PBEsol+U search for the lowest filling of the orbitals (11 atoms, 18 k-points, spin-polarised, light settings): 1.9 min on 4 vCPUs (AMD EPYC).", "Together these used 16 vCPU-hours."]}}